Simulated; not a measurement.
{"formula": "Tl2LaMnBr8", "space_group": "P-1", "property": "refractive index and optical absorption", "method": {"name": "r²SCAN+U+rVV10 by independent particles, moved to HSE06's gap, without excitons, local fields, phonons or spin–orbit coupling", "program": "dft", "known_error": "We have no test on magnets, and in our tests on 54 other crystals with direct gaps over 1.2 eV, it missed the refractive index measured below the gap by 3% on average."}, "notes": ["HSE06 can hold up moments and open a false gap in a compound that is really a metal, as many with one d electron or a mixed valence are.", "The onsets share the error of HSE06's gap. In our tests on 44 magnetic insulators of 3d metals, HSE06 missed the measured gap, mostly an edge of absorption, by 0.7 eV on average, and was usually too wide.", "Coordinates of k are in the reciprocal axes of the conventional cell.", "The remaining notes are on the crystal's structure and ground state.", "In our tests on five chlorides and bromides, the gap in r²SCAN with a U was up to 1.5 eV too narrow.", "r²SCAN+U+rVV10 can choose the wrong magnetic order, or give one to a crystal that really has none."], "caution": "The crystal's structure or ground state is in some doubt; see the notes after the results.", "values": {"refractive_index_at_long_wavelengths": 2.36, "electronic_permittivity": 5.59, "refractive_index_at_589_nm": 1.97, "refractive_index_at_589_nm_by_polarisation": {"at 26° from b": 1.98, "at 37° from a": 1.94, "at 11° from c": 2.07}, "birefringence_at_long_wavelengths": 0.469, "birefringence_at_589_nm": 0.131, "abbe_number": null, "onset_of_direct_absorption_at_1_per_μm_eV": 0.99, "onset_above_band_gap_eV": 0.23, "onset_of_direct_absorption_at_10_per_μm_eV": 1.17, "direct_absorption_at_589_nm_per_μm": 9.0, "efficiency_of_an_ideal_solar_cell_0.5_μm_thick_by_direct_absorption_percent": 21.2}, "structure": {"cell": {"a": 6.765, "b": 7.241, "c": 8.389, "alpha": 77.5, "beta": 74.47, "gamma": 87.7}, "sites": [["Tl", "2i", 0.5628, 0.5268, 0.705], ["La", "1a", 0, 0, 0], ["Mn", "1b", 0, 0, 0.5], ["Br", "2i", 0.1296, 0.6823, 0.5689], ["Br", "2i", 0.2711, 0.0769, 0.2141], ["Br", "2i", 0.2175, 0.6459, 0.0144], ["Br", "2i", 0.2674, 0.143, 0.658]], "relaxed_in": "r²SCAN+U+rVV10 (U = 1.7 eV on Mn)", "starting_structure": "a calculated one from the Alexandria database"}, "ground_state": {"method": "r²SCAN+U+rVV10", "program": "dft", "energy_above_hull_meV_per_atom": 113, "magnetic_order": "ferromagnetic", "kind_of_order_is_decided_in_this_method": false}, "notes_on_the_results": {"notes": ["Every transition is moved up by 0.58 eV, which makes the least direct gap 0.98 eV, as in HSE06. The band gap in HSE06 is 0.76 eV, and without phonons nothing is absorbed between the two.", "The transition across r²SCAN+U+rVV10's least direct gap, at a point near k = (0.09, −0.43, 0.16), is weak: its Kane energy 2|p|²/m is 0.03 eV, as a mean over polarisations. The first transition at that point whose mean Kane energy is 1 eV or more lies 2.72 eV higher.", "The polarisations' onsets lie close together: their spread, from where one reaches 1 per μm to where all do, is 0.06 eV.", "Up to 8 eV, the mean ε₂, smoothed by 0.1 eV, has peaks of 3.4 at 1.2 eV and 5.6 at 6.0 eV.", "Light of 589 nm lies above the direct gap, so the index there is the real part of a complex one, which we haven't tested and which can change fast with the wavelength. The mean index doesn't rise from 656 nm to 486, where it is 2.03 and 1.94, so it has no Abbe number.", "Sunlight (AM1.5G) offers 57.1 mA/cm² above the band gap of 0.76 eV, of which a film 500 nm thick on a mirror, with no reflection at its front, absorbs 48.4 by direct transitions. With only the radiative loss of a perfect absorber with that gap, a film's efficiency would be 21.2%. That is as uncertain as the absorption near the edge.", "The shift exceeds the gap that it corrects, so the strength of the absorption near the edge is uncertain. Where that absorption is strong, the index is uncertain too, even at long wavelengths. In a magnet one shift for all transitions is crude, and those within an ion's own shell, which colour many such crystals, are missing. If p, d or f levels of Tl form a band edge, spin–orbit coupling mixes them, which can brighten a weak or forbidden transition, though not one that parity forbids. r²SCAN+U+rVV10 misplaces the f levels of La, so the transitions from or to them are unreliable.", "The remaining notes are on the crystal's structure and ground state.", "The crystal's relaxation moved far from the starting structure.", "The magnetic order is undecided, since the lowest states are too close to rank with confidence."]}, "run_times": {"this_property": ["HSE06 single point with band energies, 3 runs (12 atoms, 18 k-points, spin-polarised): from 29 s (bands at 7 k-points) to 69 s (bands at 11 k-points) on 16 vCPUs (Intel Xeon), summing to 2.5 min.", "PBEsol+U single point, 2 runs (12 atoms, 8 k-points, spin-polarised): 4 to 5 s each on 4 vCPUs (AMD EPYC).", "PBEsol+U search for the lowest filling of the orbitals (12 atoms, 8 k-points, spin-polarised, light settings): 6 s on 4 vCPUs (AMD EPYC).", "r²SCAN+U+rVV10 single point with independent-particle optics (12 atoms, 112 k-points, 140 bands, k·p interpolation between the k-points, spin-polarised): 2.3 min on 16 vCPUs (Intel Xeon).", "r²SCAN+U+rVV10 single point with independent-particle optics (12 atoms, 112 k-points, 1 k-point for the optics, 34 empty bands, spin-polarised): 1.9 min on 16 vCPUs (Intel Xeon).", "Together these used 1.8 vCPU-hours."]}}